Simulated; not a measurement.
{"material": "amorphous B₀.₉Pr₀.₁O₁.₅ on GaN", "family": "amorphous insulators on GaN and silicon carbide", "design": {"channel": "GaN", "host": "B", "guest": "Pr", "share": 0.1, "nitrogen": 0}, "what": "one cell of amorphous B₀.₉Pr₀.₁O₁.₅", "formula": "Pr5B45O75", "method": "Quenched from the melt with the learned potential PET-MAD, which also gave the vibrations, and relaxed with its cell in r²SCAN (our DFT code). The gap with vibrations is from one snapshot, so its difference from the gap at rest is noisy. A gap is at Γ. It passes over one filled level for every 20 anions, and up to as many empty ones that are spread over fewer than ten atoms. The optical permittivity is from r²SCAN in VASP.", "check_against_measurements": {"summary": "Barriers for holes were compared with 18 photoemission values from three groups, mostly of simple oxides on GaN. A change of insulator within one group's values was 0.63 eV off, against 1.03 eV for predicting no change, but among the metal oxides alone it was hardly better than predicting no change. Barriers for electrons failed the same check (1.6 eV off, no better than no change), and oxynitrides, the interface's own dipole and the other properties are unchecked.", "properties": {"barrier for holes": {"bar": "missed, with an error in a change of 0.63 eV, where 0.5 was allowed and predicting no change gives 1.03", "least_change_taken_as_resolved": "0.65 eV"}}, "failed": {"barrier for electrons": "an error in a change of 1.63 eV, against a bar of 0.50 and 1.60 for predicting no change"}}, "known_limit": "Against 12 measured cases on GaN and SiC, ten of this method's conduction edges were within about 0.8 eV, as often high as low. MgO's was about 3 eV too low, and that of an oxide of Al and Ti 1.5 eV too high. So a change in the barrier for electrons between insulators was no better than predicting none. Where our DFT code holds a lanthanide's 4f shell in the core, it uses pslibrary's PAW files with an added f projector. That projector was set by agreement with VASP, so a repeat in VASP isn't wholly independent.", "caveats": ["The learned potential treated Pr as La. DFT has Pr with its 4f shell in the core, so the edges leave out any 4f levels.", "By our own rule, a cell is partly crystallised if its cations' strongest Bragg peak is over half a perfect crystal's. Glassy ones have 0.15 to 0.4 of it, and some lie between.", "The hybrid's gaps of these glasses can miss those of real films by about 2 eV either way. Silica's is 9.9 eV against a measured 8.9 (Afanas'ev and Stesmans, 2000), and MgO's barriers on GaN are 2.3 eV for holes and 0.1 for electrons, against a measured 1.2 and 2.8 (Supardan and colleagues, 2019)."], "quench_ps": 14.4, "partly_crystallised": false, "density_g_cm3": 2.276, "optical_permittivity_zz": 2.205, "gap_ev": {"r2scan": 5.618, "hse06": 6.695, "dielectric_dependent_pbe0": 9.426, "dielectric_dependent_pbe0_with_vibrations": 9.212}, "cations": {"B": {"anions_around": 3.022, "median_bond_angstrom": 1.367}, "Pr": {"anions_around": 7.6, "median_bond_angstrom": 2.484}}, "largest_force_left_ev_angstrom": 0.057, "structure_from_learned_potential": {"lattice_angstrom": [[12.044, 0.0, 0.0], [0.0, 12.044, 0.0], [0.0, 0.0, 12.044]], "sites_fractional": [["O", 0.7859, 0.4099, 0.0296], ["O", 0.2114, 0.1951, 0.5397], ["Pr", 0.8291, 0.4403, 0.6617], ["O", 0.1131, 0.3194, 0.9173], ["B", 0.1502, 0.3808, 0.0018], ["O", 0.3754, 0.3953, 0.6673], ["O", 0.743, 0.0147, 0.6875], ["B", 0.8092, 0.3184, 0.0964], ["B", 0.9051, 0.8347, 0.4522], ["O", 0.5767, 0.0665, 0.7837], ["O", 0.0168, 0.1747, 0.5136], ["O", 0.4206, 0.0064, 0.8883], ["B", 0.2823, 0.4751, 0.6888], ["B", 0.2342, 0.3769, 0.1771], ["O", 0.4244, 0.1921, 0.1854], ["B", 0.4862, 0.7912, 0.7886], ["O", 0.8091, 0.88, 0.0383], ["Pr", 0.0077, 0.7094, 0.6599], ["O", 0.3252, 0.7423, 0.1216], ["B", 0.3908, 0.6156, 0.7984], ["O", 0.187, 0.4072, 0.7078], ["O", 0.7931, 0.1084, 0.9291], ["O", 0.0647, 0.932, 0.3189], ["B", 0.2796, 0.033, 0.1423], ["O", 0.5005, 0.3407, 0.081], ["O", 0.2009, 0.4828, 0.1995], ["B", 0.5735, 0.4519, 0.5018], ["O", 0.6856, 0.471, 0.4731], ["O", 0.6214, 0.8625, 0.0956], ["O", 0.2922, 0.6659, 0.4404], ["O", 0.5696, 0.4212, 0.6153], ["B", 0.1394, 0.541, 0.12], ["B", 0.3268, 0.1567, 0.5546], ["O", 0.0989, 0.8858, 0.7213], ["O", 0.8088, 0.6354, 0.6401], ["O", 0.8297, 0.7886, 0.5218], ["B", 0.8704, 0.3164, 0.2916], ["B", 0.3889, 0.7127, 0.408], ["O", 0.2837, 0.9263, 0.176], ["O", 0.2486, 0.1156, 0.2158], ["B", 0.8458, 0.4936, 0.9804], ["O", 0.9671, 0.6848, 0.8506], ["B", 0.2551, 0.6406, 0.5485], ["Pr", 0.2782, 0.9002, 0.6358], ["O", 0.2012, 0.7135, 0.6112], ["O", 0.4693, 0.7358, 0.4884], ["B", 0.416, 0.731, 0.19], ["O", 0.929, 0.949, 0.1775], ["B", 0.4835, 0.3766, 0.6774], ["O", 0.6955, 0.0395, 0.0825], ["B", 0.7617, 0.7118, 0.5754], ["O", 0.0074, 0.3383, 0.7537], ["B", 0.9589, 0.9198, 0.283], ["B", 0.0774, 0.4255, 0.7106], ["O", 0.1512, 0.8232, 0.0775], ["O", 0.8865, 0.3212, 0.1773], ["O", 0.5151, 0.7063, 0.1417], ["O", 0.7418, 0.2287, 0.0788], ["O", 0.4726, 0.1655, 0.9956], ["O", 0.8886, 0.1313, 0.7609], ["O", 0.6486, 0.5987, 0.9539], ["B", 0.6925, 0.6551, 0.2935], ["B", 0.7366, 0.466, 0.3704], ["O", 0.6238, 0.6986, 0.3718], ["O", 0.0194, 0.5136, 0.6767], ["O", 0.1029, 0.6435, 0.1419], ["B", 0.0719, 0.7455, 0.1011], ["B", 0.9191, 0.6077, 0.9062], ["O", 0.8768, 0.8734, 0.3495], ["O", 0.9432, 0.2579, 0.353], ["O", 0.7129, 0.3379, 0.8005], ["B", 0.5821, 0.7192, 0.4745], ["Pr", 0.31, 0.3777, 0.4545], ["O", 0.6682, 0.1956, 0.6736], ["B", 0.9545, 0.2605, 0.4689], ["B", 0.0574, 0.5214, 0.4482], ["B", 0.8699, 0.1642, 0.8669], ["O", 0.9639, 0.7743, 0.0931], ["O", 0.2802, 0.3087, 0.2565], ["O", 0.4841, 0.8958, 0.7442], ["O", 0.306, 0.5488, 0.7795], ["Pr", 0.5917, 0.4156, 0.9406], ["O", 0.0021, 0.6074, 0.4691], ["O", 0.1976, 0.9152, 0.4656], ["B", 0.6369, 0.2802, 0.7439], ["B", 0.2538, 0.8299, 0.1245], ["O", 0.4815, 0.5779, 0.8594], ["B", 0.7114, 0.9271, 0.0719], ["B", 0.0986, 0.8986, 0.4244], ["O", 0.3508, 0.0692, 0.6185], ["O", 0.5239, 0.3083, 0.7625], ["O", 0.3968, 0.725, 0.7615], ["B", 0.6158, 0.7602, 0.1441], ["O", 0.4875, 0.4611, 0.4364], ["O", 0.6473, 0.7222, 0.5664], ["O", 0.902, 0.3341, 0.5319], ["O", 0.7045, 0.713, 0.1962], ["O", 0.4067, 0.7424, 0.3011], ["O", 0.3982, 0.2208, 0.4982], ["O", 0.2234, 0.3313, 0.0739], ["O", 0.1156, 0.4877, 0.0209], ["B", 0.9025, 0.8683, 0.1013], ["B", 0.4966, 0.9928, 0.8058], ["B", 0.7472, 0.1251, 0.0316], ["O", 0.748, 0.557, 0.3035], ["B", 0.0186, 0.3015, 0.8589], ["O", 0.9309, 0.9676, 0.666], ["O", 0.1155, 0.4367, 0.4268], ["O", 0.8985, 0.5836, 0.0214], ["O", 0.569, 0.7564, 0.8565], ["O", 0.0132, 0.846, 0.4884], ["O", 0.7795, 0.3676, 0.3368], ["O", 0.3089, 0.0593, 0.0353], ["B", 0.4026, 0.0784, 0.9751], ["B", 0.4668, 0.2363, 0.0883], ["O", 0.2773, 0.5345, 0.5813], ["O", 0.9345, 0.245, 0.913], ["B", 0.5724, 0.6478, 0.894], ["B", 0.661, 0.0893, 0.7113], ["B", 0.0461, 0.9738, 0.6794], ["B", 0.318, 0.2033, 0.2195], ["B", 0.853, 0.0385, 0.7039], ["B", 0.112, 0.1463, 0.565], ["O", 0.1121, 0.0605, 0.6427], ["O", 0.8626, 0.5043, 0.866]]}, "structure_after_r2scan": {"lattice_angstrom": [[11.691, 0.424, 0.233], [0.424, 11.979, 0.383], [0.233, 0.383, 12.488]], "sites_fractional": [["O", 0.783, 0.4298, 0.0647], ["O", 0.2253, 0.1897, 0.4906], ["Pr", 0.8452, 0.446, 0.6781], ["O", 0.1094, 0.2911, 0.9492], ["B", 0.1593, 0.3639, 0.0074], ["O", 0.3768, 0.3649, 0.6467], ["O", 0.7586, 0.0119, 0.7139], ["B", 0.7926, 0.3194, 0.1079], ["B", 0.8902, 0.8274, 0.4694], ["O", 0.5667, 0.0516, 0.7756], ["O", 0.0232, 0.1944, 0.5207], ["O", 0.4197, 0.0229, 0.9094], ["B", 0.289, 0.4529, 0.683], ["B", 0.2615, 0.3841, 0.1631], ["O", 0.461, 0.1974, 0.1953], ["B", 0.4536, 0.8037, 0.7943], ["O", 0.812, 0.8918, 0.0209], ["Pr", 0.0086, 0.711, 0.6631], ["O", 0.2896, 0.7493, 0.214], ["B", 0.4052, 0.6136, 0.7726], ["O", 0.203, 0.4024, 0.75], ["O", 0.7692, 0.1224, 0.9203], ["O", 0.0494, 0.8589, 0.3051], ["B", 0.2938, 0.0513, 0.1757], ["O", 0.4839, 0.3517, 0.0676], ["O", 0.2307, 0.498, 0.1567], ["B", 0.5735, 0.4475, 0.5036], ["O", 0.6771, 0.4914, 0.471], ["O", 0.6158, 0.8923, 0.0818], ["O", 0.3046, 0.6189, 0.4404], ["O", 0.5738, 0.4107, 0.613], ["B", 0.1684, 0.5465, 0.0723], ["B", 0.332, 0.1286, 0.4552], ["O", 0.1191, 0.8763, 0.6937], ["O", 0.7954, 0.636, 0.6607], ["O", 0.8224, 0.7997, 0.5569], ["B", 0.8532, 0.3159, 0.2986], ["B", 0.4041, 0.6663, 0.4127], ["O", 0.2708, 0.9448, 0.2111], ["O", 0.2786, 0.1323, 0.2462], ["B", 0.8377, 0.5079, 0.0009], ["O", 0.9498, 0.6859, 0.8419], ["B", 0.2497, 0.6101, 0.5436], ["Pr", 0.2944, 0.8762, 0.5859], ["O", 0.2063, 0.6959, 0.596], ["O", 0.4616, 0.7142, 0.4932], ["B", 0.4041, 0.7309, 0.2226], ["O", 0.8935, 0.8716, 0.1864], ["B", 0.4863, 0.3662, 0.6757], ["O", 0.7118, 0.0543, 0.0927], ["B", 0.748, 0.7201, 0.5997], ["O", 0.0149, 0.3415, 0.7852], ["B", 0.936, 0.8559, 0.2849], ["B", 0.0894, 0.4248, 0.7429], ["O", 0.1647, 0.8509, 0.0913], ["O", 0.8551, 0.285, 0.193], ["O", 0.4751, 0.7752, 0.1442], ["O", 0.7272, 0.251, 0.0551], ["O", 0.4906, 0.1682, 0.0079], ["O", 0.9052, 0.1242, 0.774], ["O", 0.6214, 0.6118, 0.9741], ["B", 0.6747, 0.6844, 0.3033], ["B", 0.7241, 0.4866, 0.3683], ["O", 0.6434, 0.7303, 0.398], ["O", 0.0304, 0.5134, 0.6964], ["O", 0.148, 0.6581, 0.0592], ["B", 0.103, 0.7655, 0.0632], ["B", 0.905, 0.615, 0.9091], ["O", 0.855, 0.8391, 0.3673], ["O", 0.935, 0.2667, 0.363], ["O", 0.7198, 0.3453, 0.8019], ["B", 0.5804, 0.726, 0.4899], ["Pr", 0.3062, 0.3829, 0.4355], ["O", 0.6764, 0.1955, 0.6996], ["B", 0.9524, 0.2793, 0.4715], ["B", 0.045, 0.5301, 0.4472], ["B", 0.866, 0.1609, 0.8703], ["O", 0.9934, 0.794, 0.0339], ["O", 0.3098, 0.334, 0.2519], ["O", 0.4348, 0.9135, 0.7597], ["O", 0.3453, 0.5376, 0.7353], ["Pr", 0.6013, 0.4238, 0.9462], ["O", 0.9849, 0.6071, 0.4909], ["O", 0.1939, 0.8732, 0.4345], ["B", 0.6432, 0.2858, 0.7577], ["B", 0.2418, 0.8499, 0.1704], ["O", 0.488, 0.5821, 0.8478], ["B", 0.7152, 0.9434, 0.0661], ["B", 0.0893, 0.859, 0.4091], ["O", 0.3682, 0.0312, 0.4985], ["O", 0.5257, 0.3189, 0.7735], ["O", 0.3917, 0.7289, 0.7439], ["B", 0.5869, 0.8017, 0.1458], ["O", 0.4865, 0.4448, 0.4409], ["O", 0.6301, 0.7353, 0.5853], ["O", 0.9019, 0.3592, 0.5292], ["O", 0.6665, 0.7471, 0.2094], ["O", 0.4493, 0.671, 0.3104], ["O", 0.3894, 0.1993, 0.3811], ["O", 0.2352, 0.32, 0.0813], ["O", 0.1295, 0.4775, 0.9981], ["B", 0.9037, 0.8519, 0.0799], ["B", 0.4768, 0.9992, 0.818], ["B", 0.7369, 0.1407, 0.0254], ["O", 0.728, 0.5791, 0.2994], ["B", 0.0207, 0.2873, 0.8842], ["O", 0.9492, 0.9852, 0.654], ["O", 0.1104, 0.4566, 0.4033], ["O", 0.8906, 0.6001, 0.024], ["O", 0.5289, 0.771, 0.872], ["O", 0.002, 0.8438, 0.4913], ["O", 0.7656, 0.3869, 0.3322], ["O", 0.3306, 0.0652, 0.0703], ["B", 0.4163, 0.0866, 0.9986], ["B", 0.4761, 0.2417, 0.0939], ["O", 0.2423, 0.5004, 0.5806], ["O", 0.9306, 0.2281, 0.9234], ["B", 0.5509, 0.6588, 0.903], ["B", 0.6658, 0.085, 0.7307], ["B", 0.0672, 0.9714, 0.6531], ["B", 0.3622, 0.2104, 0.2642], ["B", 0.8694, 0.0419, 0.7138], ["B", 0.1274, 0.1449, 0.5359], ["O", 0.1406, 0.0467, 0.601], ["O", 0.8475, 0.5107, 0.8883]]}, "run_times": ["r²SCAN and HSE06 on the channel's crystal in our DFT code (4 atoms): 11 s on 16 vCPUs (Intel Xeon).", "melt, quench and vibrations of the glass with PET-MAD, 6 runs (125 atoms): 2,729 to 3,702 s each on 4 vCPUs (AMD EPYC).", "r²SCAN relaxation of the glass in our DFT code, 6 runs (125 atoms): 337 to 1,354 s each on 16 vCPUs (Intel Xeon).", "levels of the glass in our DFT code, once with HSE06 and twice with dielectric-dependent PBE0, 6 runs (125 atoms): 328 to 942 s each on 16 vCPUs (Intel Xeon).", "melt and quench of the insulator on the channel with PET-MAD, 10 runs (307 atoms): 874 to 2,074 s each on 16 vCPUs (AMD EPYC, Intel Xeon).", "r²SCAN relaxation of the stack in our DFT code, 10 runs (397 atoms): 694 to 1,571 s each on 16 vCPUs (Intel Xeon)."]}